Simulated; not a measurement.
{"formula": "MnTiSnO6", "space_group": "P4_2nm", "property": "infrared spectrum", "method": {"name": "r²SCAN+U (U = 1.7 eV on Mn and 1.4 eV on Ti), from the harmonic vibrations at Γ and the Born charges, with those charges from Berry phases, and with the electronic permittivity in HSE06", "program": "dft", "known_error": "In our tests of r²SCAN on 200 measured infrared and Raman lines of 41 crystals, half of the frequencies were within 1.6% and nine in ten within 7%, soft ones worst, but no intensity was compared with a measurement; none of those tests was on a magnet."}, "notes": ["In our tests HSE06's electronic permittivity was 5% below the measured one in MnO, and 7 to 25% below PBEsol+U's in four oxides.", "By symmetry, the optical modes are 3B1 + 9B2, seen in Raman spectra alone; 8A1 + 14E, seen in both Raman and infrared spectra; and 3A2, seen in neither.", "Only a few kinds of bond are examined in naming a mode's motion, so it may also stretch others.", "The lines are at their harmonic, transverse frequencies. Stability away from Γ wasn't calculated. Intensities are areas, averaged over directions and for a mole of the formula as it's written. A relative one has the largest as 100, and is null where symmetry forbids the line. Brackets give the direction of the field that is absorbed. Only the main shares of the kinetic energy are given.", "The values leave out spin–orbit coupling.", "The remaining notes are on the crystal's structure and ground state.", "In our tests on oxides, the gap in r²SCAN with a U missed measured ones by 0.5 eV on average, and was about as often too wide as too narrow.", "r²SCAN+U can choose the wrong magnetic order, or give one to a crystal that really has none."], "caution": "Some of these results are doubtful; see the notes after them.", "values": {"infrared_active_lines": 22, "strongest_line_cm-1": 271, "its_intensity_km_per_mol": 3005, "total_intensity_km_per_mol": 13615, "highest_polar_longitudinal_frequency_cm-1": 792, "lines": [{"frequency_cm-1": 109, "symmetry": "E (⊥ c)", "relative_intensity": 0, "raman_active": true, "kinetic_energy": "Sn 65%, Ti 29%"}, {"frequency_cm-1": 131, "symmetry": "B1", "relative_intensity": null, "raman_active": true, "kinetic_energy": "O 100%"}, {"frequency_cm-1": 159, "symmetry": "E (⊥ c)", "relative_intensity": 0, "raman_active": true, "kinetic_energy": "Mn 43%, Ti 28%"}, {"frequency_cm-1": 170, "symmetry": "B2", "relative_intensity": null, "raman_active": true, "kinetic_energy": "Sn 67%"}, {"frequency_cm-1": 209, "symmetry": "A2", "relative_intensity": null, "raman_active": false, "kinetic_energy": "O 100%"}, {"frequency_cm-1": 226, "symmetry": "E (⊥ c)", "relative_intensity": 19, "raman_active": true, "kinetic_energy": "Sn 49%, O 40%"}, {"frequency_cm-1": 262, "symmetry": "A2", "relative_intensity": null, "raman_active": false, "kinetic_energy": "O 100%"}, {"frequency_cm-1": 271, "symmetry": "E (⊥ c)", "relative_intensity": 100, "raman_active": true, "kinetic_energy": "Ti 70%, O 28%"}, {"frequency_cm-1": 289, "symmetry": "E (⊥ c)", "relative_intensity": 1, "raman_active": true, "kinetic_energy": "O 85%"}, {"frequency_cm-1": 295, "symmetry": "B2", "relative_intensity": null, "raman_active": true, "kinetic_energy": "Ti 29%, Mn 28%, O 22%"}, {"frequency_cm-1": 302, "symmetry": "E (⊥ c)", "relative_intensity": 0, "raman_active": true, "kinetic_energy": "O 82%"}, {"frequency_cm-1": 316, "symmetry": "A1 (∥ c)", "relative_intensity": 2, "raman_active": true, "kinetic_energy": "Sn 58%, Ti 16%"}, {"frequency_cm-1": 338, "symmetry": "B2", "relative_intensity": null, "raman_active": true, "kinetic_energy": "Mn 35%, Ti 34%, O 31%"}, {"frequency_cm-1": 346, "symmetry": "B1", "relative_intensity": null, "raman_active": true, "kinetic_energy": "O 100%"}, {"frequency_cm-1": 348, "symmetry": "E (⊥ c)", "relative_intensity": 17, "raman_active": true, "kinetic_energy": "Mn 62%, O 28%"}, {"frequency_cm-1": 363, "symmetry": "A1 (∥ c)", "relative_intensity": 68, "raman_active": true, "kinetic_energy": "Ti 67%, O 22%", "motion": "stretches Ti–O"}, {"frequency_cm-1": 369, "symmetry": "E (⊥ c)", "relative_intensity": 27, "raman_active": true, "kinetic_energy": "Mn 46%, O 24%, Ti 20%"}, {"frequency_cm-1": 388, "symmetry": "B1", "relative_intensity": null, "raman_active": true, "kinetic_energy": "O 100%"}, {"frequency_cm-1": 417, "symmetry": "A2", "relative_intensity": null, "raman_active": false, "kinetic_energy": "O 100%"}, {"frequency_cm-1": 421, "symmetry": "E (⊥ c)", "relative_intensity": 4, "raman_active": true, "kinetic_energy": "O 94%", "motion": "stretches Ti–O"}, {"frequency_cm-1": 446, "symmetry": "A1 (∥ c)", "relative_intensity": 89, "raman_active": true, "kinetic_energy": "Mn 58%, O 41%", "motion": "stretches Mn–O"}, {"frequency_cm-1": 477, "symmetry": "E (⊥ c)", "relative_intensity": 0, "raman_active": true, "kinetic_energy": "O 98%"}, {"frequency_cm-1": 504, "symmetry": "E (⊥ c)", "relative_intensity": 52, "raman_active": true, "kinetic_energy": "O 92%", "motion": "stretches Mn–O"}, {"frequency_cm-1": 508, "symmetry": "B2", "relative_intensity": null, "raman_active": true, "kinetic_energy": "O 96%"}, {"frequency_cm-1": 522, "symmetry": "E (⊥ c)", "relative_intensity": 7, "raman_active": true, "kinetic_energy": "O 95%", "motion": "stretches Mn–O and Ti–O"}, {"frequency_cm-1": 538, "symmetry": "E (⊥ c)", "relative_intensity": 25, "raman_active": true, "kinetic_energy": "O 94%"}, {"frequency_cm-1": 538, "symmetry": "A1 (∥ c)", "relative_intensity": 0, "raman_active": true, "kinetic_energy": "O 100%"}, {"frequency_cm-1": 585, "symmetry": "A1 (∥ c)", "relative_intensity": 0, "raman_active": true, "kinetic_energy": "O 97%"}, {"frequency_cm-1": 599, "symmetry": "B2", "relative_intensity": null, "raman_active": true, "kinetic_energy": "O 96%", "motion": "stretches Mn–O"}, {"frequency_cm-1": 611, "symmetry": "E (⊥ c)", "relative_intensity": 40, "raman_active": true, "kinetic_energy": "O 89%"}, {"frequency_cm-1": 619, "symmetry": "A1 (∥ c)", "relative_intensity": 0, "raman_active": true, "kinetic_energy": "O 100%"}, {"frequency_cm-1": 622, "symmetry": "B2", "relative_intensity": null, "raman_active": true, "kinetic_energy": "O 92%", "motion": "stretches Ti–O"}, {"frequency_cm-1": 687, "symmetry": "B2", "relative_intensity": null, "raman_active": true, "kinetic_energy": "O 80%", "motion": "stretches Mn–O and Ti–O"}, {"frequency_cm-1": 716, "symmetry": "A1 (∥ c)", "relative_intensity": 0, "raman_active": true, "kinetic_energy": "O 99%", "motion": "stretches Mn–O"}, {"frequency_cm-1": 724, "symmetry": "B2", "relative_intensity": null, "raman_active": true, "kinetic_energy": "O 76%", "motion": "stretches Ti–O and Mn–O"}, {"frequency_cm-1": 748, "symmetry": "A1 (∥ c)", "relative_intensity": 0, "raman_active": true, "kinetic_energy": "O 100%", "motion": "stretches Ti–O"}, {"frequency_cm-1": 787, "symmetry": "B2", "relative_intensity": null, "raman_active": true, "kinetic_energy": "O 100%", "motion": "stretches Ti–O and Mn–O"}]}, "structure": {"cell": {"a": 4.589, "c": 9.057}, "sites": [["Mn", "2a", 0, 0, 0], ["Ti", "2a", 0, 0, 0.333], ["Sn", "2a", 0, 0, 0.6662], ["O", "4c", 0.1846, 0.1846, 0.1633], ["O", "4c", 0.1959, 0.1959, 0.8431], ["O", "4c", 0.2052, 0.2052, 0.4931]], "relaxed_in": "r²SCAN+U (U = 1.7 eV on Mn and 1.4 eV on Ti)", "starting_structure": "a calculated one from the Alexandria database"}, "ground_state": {"method": "r²SCAN+U", "program": "dft", "energy_above_hull_meV_per_atom": 44, "magnetic_order": "antiferromagnetic"}, "notes_on_the_results": {"notes": ["The second strongest line, at 446 cm⁻¹, is 89% as strong as the strongest, so a small error could make them change places.", "The Born charges, as means over directions and each element's atoms, are 4.78 for Mn, 6.26 for Ti, 4.75 for Sn and −2.63 for O. A line's dipole needn't follow from the mean Born charges, since their principal values run from 3.50 to 5.59 for Mn and from −4.69 to −1.19 for O."]}, "run_times": {"this_property": ["r²SCAN+U finite-difference Γ-point phonons with their ground state (36 atoms, 75 k-points, spin-polarised): 10 min on 16 vCPUs (AMD EPYC).", "r²SCAN+U single point with Berry-phase polarisation, 22 runs (36 atoms, 6×6×6 k-mesh, spin-polarised): 30 s to 4.6 min each on 16 vCPUs, summing to 49 min.", "HSE06 single point (36 atoms, 32 k-points, spin-polarised): 84 s on 16 vCPUs (AMD EPYC).", "HSE06 DFPT permittivity and Born charges with their ground state (36 atoms, 32 k-points, further k-points of its own for the field's response, spin-polarised): 10 min on 32 vCPUs (AMD EPYC).", "Together these used 21 vCPU-hours."]}}